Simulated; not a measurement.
{"formula": "Zn2V3O8", "space_group": "P6_3mc", "property": "infrared spectrum", "method": {"name": "r²SCAN+U (U = 1 eV on V), from the harmonic vibrations at Γ and the Born charges, with those charges from Berry phases, and with the electronic permittivity in HSE06", "program": "dft", "known_error": "In our tests of r²SCAN on 200 measured infrared and Raman lines of 41 crystals, half of the frequencies were within 1.6% and nine in ten within 7%, soft ones worst, but no intensity was compared with a measurement; none of those tests was on a magnet."}, "notes": ["In our tests HSE06's electronic permittivity was 5% below the measured one in MnO, and 7 to 25% below PBEsol+U's in four oxides.", "By symmetry, the optical modes are 13E2, seen in Raman spectra alone; 9A1 + 12E1, seen in both Raman and infrared spectra; and 3A2 + 10B1 + 3B2, seen in neither.", "Only a few kinds of bond are examined in naming a mode's motion, so it may also stretch others.", "The lines are at their harmonic, transverse frequencies, and a negative one is imaginary. Stability away from Γ wasn't calculated. Intensities are areas, averaged over directions and for a mole of the formula as it's written. A relative one has the largest as 100, and is null where symmetry forbids the line. Brackets give the direction of the field that is absorbed. Only the main shares of the kinetic energy are given.", "The remaining notes are on the crystal's structure and ground state.", "r²SCAN+U can choose the wrong magnetic order, or give one to a crystal that really has none.", "A U can give moments to a compound with one d electron that really has none, as it does the metal SrVO₃, and VO₂, whose ions really pair."], "caution": "Some of these results are doubtful; see the notes after them.", "structure": {"cell": {"a": 5.806, "c": 9.385}, "sites": [["Zn", "2b", "1/3", "2/3", 0], ["Zn", "2b", "1/3", "2/3", 0.3998], ["V", "6c", 0.161, 0.839, 0.6813], ["O", "2a", 0, 0, 0.0689], ["O", "2b", "1/3", "2/3", 0.791], ["O", "6c", 0.1632, 0.8368, 0.2792], ["O", "6c", 0.4832, 0.5168, 0.5624]], "relaxed_in": "r²SCAN+U (U = 1 eV on V)", "starting_structure": "a calculated one from the Materials Project"}, "values": {"infrared_active_lines": 21, "strongest_line_cm-1": null, "as_calculated_for_the_unstable_structure": {"strongest_line_cm-1": 328, "its_intensity_km_per_mol": 5257, "total_intensity_km_per_mol": 14525, "highest_polar_longitudinal_frequency_cm-1": 750, "lines": [{"frequency_cm-1": -471, "symmetry": "A2", "relative_intensity": null, "raman_active": false, "kinetic_energy": "O 95%", "motion": "stretches V–O"}, {"frequency_cm-1": -466, "symmetry": "B2", "relative_intensity": null, "raman_active": false, "kinetic_energy": "O 96%", "motion": "stretches V–O"}, {"frequency_cm-1": 72, "symmetry": "E2", "relative_intensity": null, "raman_active": true, "kinetic_energy": "V 48%, O 32%, Zn 20%"}, {"frequency_cm-1": 89, "symmetry": "B2", "relative_intensity": null, "raman_active": false, "kinetic_energy": "V 95%"}, {"frequency_cm-1": 90, "symmetry": "A2", "relative_intensity": null, "raman_active": false, "kinetic_energy": "V 95%"}, {"frequency_cm-1": 124, "symmetry": "E2", "relative_intensity": null, "raman_active": true, "kinetic_energy": "Zn 67%, V 30%"}, {"frequency_cm-1": 135, "symmetry": "E1 (⊥ c)", "relative_intensity": 24, "raman_active": true, "kinetic_energy": "V 69%, Zn 26%"}, {"frequency_cm-1": 148, "symmetry": "E2", "relative_intensity": null, "raman_active": true, "kinetic_energy": "Zn 50%, V 41%"}, {"frequency_cm-1": 156, "symmetry": "B1", "relative_intensity": null, "raman_active": false, "kinetic_energy": "Zn 62%, V 22%, O 15%"}, {"frequency_cm-1": 157, "symmetry": "E1 (⊥ c)", "relative_intensity": 2, "raman_active": true, "kinetic_energy": "Zn 71%, V 23%"}, {"frequency_cm-1": 171, "symmetry": "A1 (∥ c)", "relative_intensity": 0, "raman_active": true, "kinetic_energy": "Zn 93%"}, {"frequency_cm-1": 191, "symmetry": "E2", "relative_intensity": null, "raman_active": true, "kinetic_energy": "V 60%, Zn 33%"}, {"frequency_cm-1": 196, "symmetry": "E1 (⊥ c)", "relative_intensity": 1, "raman_active": true, "kinetic_energy": "V 45%, Zn 45%"}, {"frequency_cm-1": 200, "symmetry": "B1", "relative_intensity": null, "raman_active": false, "kinetic_energy": "V 39%, Zn 35%, O 27%"}, {"frequency_cm-1": 219, "symmetry": "A1 (∥ c)", "relative_intensity": 10, "raman_active": true, "kinetic_energy": "Zn 62%, O 30%", "motion": "stretches Zn–O"}, {"frequency_cm-1": 222, "symmetry": "B1", "relative_intensity": null, "raman_active": false, "kinetic_energy": "Zn 93%"}, {"frequency_cm-1": 246, "symmetry": "E2", "relative_intensity": null, "raman_active": true, "kinetic_energy": "O 90%"}, {"frequency_cm-1": 249, "symmetry": "E1 (⊥ c)", "relative_intensity": 63, "raman_active": true, "kinetic_energy": "O 86%"}, {"frequency_cm-1": 292, "symmetry": "E1 (⊥ c)", "relative_intensity": 0, "raman_active": true, "kinetic_energy": "O 86%"}, {"frequency_cm-1": 313, "symmetry": "E2", "relative_intensity": null, "raman_active": true, "kinetic_energy": "O 81%"}, {"frequency_cm-1": 328, "symmetry": "E1 (⊥ c)", "relative_intensity": 100, "raman_active": true, "kinetic_energy": "O 63%, V 30%", "motion": "stretches V–O"}, {"frequency_cm-1": 335, "symmetry": "E2", "relative_intensity": null, "raman_active": true, "kinetic_energy": "O 56%, V 41%", "motion": "stretches V–O"}, {"frequency_cm-1": 339, "symmetry": "A1 (∥ c)", "relative_intensity": 2, "raman_active": true, "kinetic_energy": "O 54%, V 39%"}, {"frequency_cm-1": 340, "symmetry": "B1", "relative_intensity": null, "raman_active": false, "kinetic_energy": "O 65%, V 31%"}, {"frequency_cm-1": 356, "symmetry": "A2", "relative_intensity": null, "raman_active": false, "kinetic_energy": "O 99%", "motion": "stretches V–O"}, {"frequency_cm-1": 366, "symmetry": "B2", "relative_intensity": null, "raman_active": false, "kinetic_energy": "O 100%", "motion": "stretches V–O"}, {"frequency_cm-1": 380, "symmetry": "E1 (⊥ c)", "relative_intensity": 25, "raman_active": true, "kinetic_energy": "V 49%, O 48%"}, {"frequency_cm-1": 380, "symmetry": "E2", "relative_intensity": null, "raman_active": true, "kinetic_energy": "O 70%, V 25%", "motion": "stretches V–O"}, {"frequency_cm-1": 433, "symmetry": "E2", "relative_intensity": null, "raman_active": true, "kinetic_energy": "O 98%", "motion": "stretches V–O"}, {"frequency_cm-1": 437, "symmetry": "A1 (∥ c)", "relative_intensity": 0, "raman_active": true, "kinetic_energy": "O 56%, V 42%"}, {"frequency_cm-1": 438, "symmetry": "B1", "relative_intensity": null, "raman_active": false, "kinetic_energy": "O 50%, V 49%"}, {"frequency_cm-1": 440, "symmetry": "E1 (⊥ c)", "relative_intensity": 4, "raman_active": true, "kinetic_energy": "O 98%", "motion": "stretches V–O"}, {"frequency_cm-1": 476, "symmetry": "E2", "relative_intensity": null, "raman_active": true, "kinetic_energy": "O 90%"}, {"frequency_cm-1": 478, "symmetry": "E1 (⊥ c)", "relative_intensity": 3, "raman_active": true, "kinetic_energy": "O 99%", "motion": "stretches V–O"}, {"frequency_cm-1": 481, "symmetry": "A1 (∥ c)", "relative_intensity": 12, "raman_active": true, "kinetic_energy": "O 70%, V 30%"}, {"frequency_cm-1": 501, "symmetry": "E1 (⊥ c)", "relative_intensity": 0, "raman_active": true, "kinetic_energy": "O 91%", "motion": "stretches Zn–O and V–O"}, {"frequency_cm-1": 507, "symmetry": "E2", "relative_intensity": null, "raman_active": true, "kinetic_energy": "O 96%", "motion": "stretches Zn–O and V–O"}, {"frequency_cm-1": 509, "symmetry": "B1", "relative_intensity": null, "raman_active": false, "kinetic_energy": "O 87%", "motion": "stretches Zn–O"}, {"frequency_cm-1": 564, "symmetry": "A1 (∥ c)", "relative_intensity": 0, "raman_active": true, "kinetic_energy": "O 96%", "motion": "stretches Zn–O"}, {"frequency_cm-1": 592, "symmetry": "B1", "relative_intensity": null, "raman_active": false, "kinetic_energy": "O 96%", "motion": "stretches Zn–O and V–O"}, {"frequency_cm-1": 596, "symmetry": "E2", "relative_intensity": null, "raman_active": true, "kinetic_energy": "O 83%, V 15%", "motion": "stretches V–O"}, {"frequency_cm-1": 602, "symmetry": "E1 (⊥ c)", "relative_intensity": 11, "raman_active": true, "kinetic_energy": "O 79%, V 21%", "motion": "stretches V–O"}, {"frequency_cm-1": 635, "symmetry": "B1", "relative_intensity": null, "raman_active": false, "kinetic_energy": "O 84%, V 15%", "motion": "stretches V–O"}, {"frequency_cm-1": 637, "symmetry": "E1 (⊥ c)", "relative_intensity": 2, "raman_active": true, "kinetic_energy": "O 96%", "motion": "stretches V–O"}, {"frequency_cm-1": 643, "symmetry": "A1 (∥ c)", "relative_intensity": 10, "raman_active": true, "kinetic_energy": "O 72%, V 28%", "motion": "stretches V–O"}, {"frequency_cm-1": 648, "symmetry": "E2", "relative_intensity": null, "raman_active": true, "kinetic_energy": "O 87%", "motion": "stretches V–O"}, {"frequency_cm-1": 665, "symmetry": "A1 (∥ c)", "relative_intensity": 6, "raman_active": true, "kinetic_energy": "O 88%", "motion": "stretches V–O and Zn–O"}, {"frequency_cm-1": 692, "symmetry": "B1", "relative_intensity": null, "raman_active": false, "kinetic_energy": "O 94%", "motion": "stretches Zn–O and V–O"}, {"frequency_cm-1": 709, "symmetry": "A1 (∥ c)", "relative_intensity": 2, "raman_active": true, "kinetic_energy": "O 98%", "motion": "stretches Zn–O and V–O"}, {"frequency_cm-1": 743, "symmetry": "B1", "relative_intensity": null, "raman_active": false, "kinetic_energy": "O 77%, V 23%", "motion": "stretches V–O and Zn–O"}]}}, "ground_state": {"method": "r²SCAN+U", "program": "dft", "energy_above_hull_meV_per_atom": 35, "magnetic_order": "ferromagnetic", "kind_of_order_is_decided_in_this_method": false}, "notes_on_the_results": {"notes": ["No line or strength counts as a value, since the structure is unstable.", "The Born charges, as means over directions and each element's atoms, are 2.54 for Zn, 4.70 for V and −2.40 for O. A line's dipole needn't follow from the mean Born charges, since their principal values run from 2.22 to 3.45 for Zn, from 2.26 to 6.62 for V and from −3.81 to −0.83 for O.", "An imaginary frequency means that in r²SCAN+U the crystal would distort along that vibration. Moving the atoms along the vibration at 471i cm⁻¹ would lower the space group to P6_3.", "The remaining notes are on the crystal's structure and ground state.", "Another structure of this formula, one from the Materials Project in space group P31c, lies 7 meV per atom below the crystal.", "The magnetic order is undecided, since the lowest states are too close to rank with confidence."]}, "run_times": {"this_property": ["r²SCAN+U finite-difference Γ-point phonons with their ground state (26 atoms, 108 k-points, spin-polarised): 14 min on 16 vCPUs (Intel Xeon).", "r²SCAN+U single point with Berry-phase polarisation, 21 runs (26 atoms, 196 k-points, spin-polarised): 15 s to 2.5 min each on 16 vCPUs, summing to 26 min.", "HSE06 single point (26 atoms, 48 k-points, spin-polarised): 2.7 min on 16 vCPUs (AMD EPYC).", "HSE06 DFPT permittivity and Born charges with their ground state (26 atoms, 48 k-points, further k-points of its own for the field's response, spin-polarised): 13 min on 32 vCPUs (Intel Xeon).", "Together these used 18 vCPU-hours."]}}